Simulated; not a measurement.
{"title": "Diffusion of Cr through Mo₃Si, by Mo vacancies", "series": ["Cr in silicides, on a metal's site", "Guests in Mo₃Si, on the Mo site"], "method": "Plane-wave PAW DFT in our DFT code, in a neutral periodic cell of the ideal crystal, of fixed size, at 0 K, with no zero-point energy or spin–orbit coupling. The learned potential PET-MAD-S 1.6 proposed starting structures, and gives none of the values. r²SCAN relaxed them with quicker settings: a 2×2×2 k-mesh, a smearing of 0.2 eV, coarser grids, larger cores for a host's late metals, and plane waves that fade out around 390 eV. r²SCAN's energies are single points at those structures, on a 5×5×5 mesh (interpolated from a coarser one) with that cutoff at 510 eV and a search for lower electronic and magnetic states, and are extrapolated from a smearing of 0.1 eV to none. PBEsol, RPBE and optB86b-vdW gave single points on the coarse mesh, with spin only where r²SCAN has moments and with those structures stretched to each one's own lattice, and take r²SCAN's correction for the mesh.", "search": "The potential found 10 forms and tried 65 paths between them. r²SCAN then made 13 relaxations, screened the saddles that could matter by single points, and made 6 climbing-image elastic bands, from bent starts. No saddle's vibrations were calculated. The search allows one vacancy, within 4.6 Å of the guest, and at most one host atom on a wrong site, so it leaves out clusters of vacancies. This is diffusion through the perfect lattice, while in a real film grain boundaries are often much faster.", "definitions": "The migration barrier is the highest saddle of the lowest path found on which the guest can travel without end, over the defect's lowest form. The pair has to travel as a whole, so the vacancy must also get round the guest, or leave it and come back. A binding energy is positive where the two attract. The activation energies are the highest saddle over the lone guest on its site, with and without the cost of making the vacancy, and hold at low temperature while few guests are paired. But where a vacancy costs less than the binding energy, most guests on these sites are paired in equilibrium, so the one with equilibrium vacancies counts from the pair, and equals the migration barrier. Clusters aren't allowed for. A guest that prefers another sort of site has to pay that difference too. A removed host atom goes to a reservoir at either of two limits. Each is where the host meets that pure element (body-centred cubic Mo; diamond-cubic Si) or, if that comes first, where the other element's vacancies cost nothing. Each method has its own limits, which are named as in r²SCAN. These are outer bounds, which ignore antisites, the host's other compounds and any that the guest would form. A relaxation volume is by how much the defect would swell a free crystal, and directions are on the conventional cell's three axes.", "known_errors": "Against measurements, the main method's activation energies with equilibrium vacancies, taken at a pure element's chemical potential or midway between the two and not at these records' narrower limits, were 51% off on average (2.25 eV, and at worst 101% too high, for Mo in MoSi₂) for 10 cases in TiC, ZrC, NbC, NiAl, MoSi₂, TiSi₂, CoSi₂ and TiN, and 9 were too high. That misses our mark for the values. The other functionals erred alike. The cell's size and the search's limits explain a part. The rest, which wasn't tested, is probably that real samples are off stoichiometry, and diffuse by clusters of defects or along boundaries. So diffusion in a real film may be many decades faster. The barrier wasn't checked apart from the other terms. In tests, a final mesh 1.6 times as dense moved 9 barriers by 0.01 eV on average (0.4% of their size, and 0.03 eV at most), and 21 vacancies' formation energies by 0.03 eV on average (1.4% of their size, and 0.13 eV at most). Cells of twice the size moved 14 barriers by 0.09 eV on average (3.0% of their size, and 0.39 eV at most), and 12 vacancies' formation energies by 0.07 eV on average (2.3% of their size, and 0.29 eV at most). VASP in our DFT code's place moved 7 barriers by 0.01 eV on average (0.3% of their size, and 0.02 eV at most), and 4 vacancies' formation energies by 0.01 eV on average (0.3% of their size, and 0.02 eV at most). The search can miss a lower path or form. Of 53 routes that a test searched again, twice as hard and with other potentials, 4 ended with a saddle or a resting form over 0.1 eV lower, and 2 with one that much higher, by up to 23% of the barrier. Binding energies are less sure in proportion. The denser mesh moved 7 of them by 0.03 eV on average (9% of their size, and 0.06 eV at most), and the larger cells moved 10 by 0.04 eV (10%, and 0.14 eV at most).", "host": {"name": "Mo₃Si", "structure": "Cr₃Si type (A15)", "space_group": "Pm-3n (223)", "r²SCAN lattice constants, Å": [4.884, 4.884, 4.884], "r²SCAN bulk modulus, GPa": 264, "supercell": "128 sites, at least 13.81 Å from their images", "formation energy, eV per atom": {"r²SCAN": -0.33, "PBEsol": -0.37, "RPBE": -0.31, "optB86b-vdW": -0.31}, "r²SCAN mean Bader charges, e": {"Mo": 0.2, "Si": -0.62}, "r²SCAN chemical potentials, in eV from the pure elements'": {"Mo-rich": {"Mo": 0.0, "Si": -1.32}, "Si-rich": {"Mo": -0.44, "Si": 0.0}}}, "values": {"migration barrier, eV": {"r²SCAN": 2.67, "PBEsol": 2.71, "RPBE": 2.43, "optB86b-vdW": 2.56}, "vacancy's formation energy, eV": {"against pure Mo": {"r²SCAN": 2.22, "PBEsol": 2.33, "RPBE": 2.03, "optB86b-vdW": 2.16}, "Mo-rich": {"r²SCAN": 2.22, "PBEsol": 2.33, "RPBE": 2.03, "optB86b-vdW": 2.16}, "Si-rich": {"r²SCAN": 1.78, "PBEsol": 1.83, "RPBE": 1.62, "optB86b-vdW": 1.75}}, "activation energy with equilibrium vacancies, eV": {"Mo-rich": {"r²SCAN": 4.87, "PBEsol": 5.02, "RPBE": 4.45, "optB86b-vdW": 4.7}, "Si-rich": {"r²SCAN": 4.43, "PBEsol": 4.53, "RPBE": 4.04, "optB86b-vdW": 4.29}}, "binding energy of the lowest pair, eV": {"r²SCAN": 0.02, "PBEsol": 0.02, "RPBE": 0.01, "optB86b-vdW": 0.02}, "activation energy at a fixed concentration of vacancies, eV": {"r²SCAN": 2.65, "PBEsol": 2.69, "RPBE": 2.42, "optB86b-vdW": 2.54}, "r²SCAN binding energy of a pair 4.57 Å apart, eV": -0.01, "the path's highest hop that moves the guest": {"in which": "the guest moves 3.05 Å", "its top over the lowest pair, eV": {"r²SCAN": 2.45, "PBEsol": 2.71, "RPBE": 2.43, "optB86b-vdW": 2.56}}, "directions": "That barrier is for travel in all three dimensions.", "agreement": "r²SCAN, PBEsol, RPBE and optB86b-vdW put the migration barrier from 2.43 to 2.71 eV, a spread of 10% of r²SCAN's value."}, "rates": {"about": "Each is log₁₀ of a rate in s⁻¹, as ν exp(−E/kT) with that functional's energy. ν is 3.8 THz, the frequency in a sine-shaped well of the limiting hop's r²SCAN height, length and mass. That leaves out the entropy and the number of equivalent hops, which can add two or more decades, and an error of 0.1 eV is 0.75 decades at 400 °C.", "one pair's passages over the highest saddle": {"100 °C": {"r²SCAN": -23.5, "PBEsol": -24.0, "RPBE": -20.3, "optB86b-vdW": -21.9}, "400 °C": {"r²SCAN": -7.4, "PBEsol": -7.7, "RPBE": -5.6, "optB86b-vdW": -6.6}, "800 °C": {"r²SCAN": 0.0, "PBEsol": -0.1, "RPBE": 1.2, "optB86b-vdW": 0.6}}}, "the lowest form, in r²SCAN": {"form": "The guest is on a site of Mo, 0.04 Å from its centre. Empty site: Mo (3.0 Å from the guest).", "guest's nearest atoms' distances, Å": {"Mo": [2.38, 2.4, 2.91, 2.96, 2.96, 2.96, 2.96, 2.98, 3.02], "Si": [2.66, 2.66, 2.68, 2.72]}, "guest's Bader charge, e": 0.47, "guest's Bader volume, Å³": 11.3, "guest's moment, μB": 1.06, "relaxation volume, Å³": -9.5, "guest's moment in the other methods, μB": {"PBEsol": 0.0, "RPBE": 0.0, "optB86b-vdW": 0.0}, "atoms around the guest (x y z from it, Å)": "Mo 2.38 0.01 0.03; Mo -2.40 0.02 0.03; Si 1.19 2.38 0.08; Si 1.19 -2.38 0.05; Si -1.21 0.01 -2.38; Si -1.18 0.05 2.45; Mo 1.21 -1.01 2.45; Mo 1.20 1.23 -2.41; Mo 1.21 -1.21 -2.42; Mo -1.23 -2.42 -1.19; Mo -1.23 -2.39 1.25; Mo -1.22 2.44 -1.19; Mo -1.23 2.46 1.25"}, "the highest saddle, in r²SCAN": {"on a hop in which": "an atom of Mo moves 3.0 Å", "that atom's nearest atoms' distances, Å": {"Cr": [2.39], "Si": [2.41, 2.42], "Mo": [2.58, 2.58, 2.88, 2.88]}, "guest's nearest atoms' distances, Å": {"Mo": [2.37, 2.37, 2.39, 2.79, 2.79, 2.92, 2.93, 2.94, 2.94], "Si": [2.55, 2.55, 3.08]}, "guest's Bader charge, e": 0.31, "guest's Bader volume, Å³": 10.7, "guest's moment, μB": 0.0, "relaxation volume, Å³": -6.7, "atoms around the guest (x y z from it, Å)": "Mo 2.35 0.21 0.20; Mo -2.35 0.20 0.22; Mo 0.00 1.68 1.70; Si -1.22 0.21 -2.23; Si 1.21 -2.24 0.22; Mo 1.22 -1.05 -2.27; Mo -1.23 -2.28 -1.04; Mo 1.22 1.39 -2.26; Mo -1.23 -2.27 1.40; Mo -1.18 2.58 -0.78; Mo 1.17 -0.79 2.58; Si 1.37 2.75 0.02; Si -1.38 0.01 2.77"}, "path": {"about": "Energies here are r²SCAN's with the quicker settings, over form A, which is the lowest with the final ones. These hops can be repeated without end, and each round advances the guest by 2.44 Å along [0 1 0] on average.", "forms": {"A": {"energy, eV": 0.0, "form": "The guest is on a site of Mo, 0.04 Å from its centre. Empty site: Mo (3.0 Å from the guest)."}}, "hops": [{"from": "A", "to": "A", "in which": "an atom of Mo moves 3.0 Å", "top, eV": 2.62}, {"from": "A", "to": "A", "in which": "the guest moves 3.05 Å", "top, eV": 2.41}, {"from": "A", "to": "A", "in which": "an atom of Mo moves 3.0 Å", "top, eV": 2.62}, {"from": "A", "to": "A", "in which": "an atom of Mo moves 2.05 Å", "top, eV": 1.31}]}, "run_times": ["r²SCAN relaxation of the perfect supercell, in our DFT code (128 atoms): 153 s on 16 vCPUs (Intel Xeon).", "r²SCAN single points at the full cutoff, on the fine mesh with a search for lower electronic states, and on the coarse mesh, in our DFT code, 7 runs (127 to 128 atoms): 41 to 53 s each on one H100.", "single points in PBEsol, RPBE, optB86b-vdW, in our DFT code, 4 runs (127 to 128 atoms): 13 to 109 s each on one H100.", "relaxations of a reference crystal or molecule in each functional, in our DFT code, 8 runs (1 to 8 atoms): 6 to 30 s each on 8 vCPUs (AMD EPYC).", "a search for forms and paths with the learned potential PET-MAD-S 1.6, which only proposes structures (127 atoms): 772 s on 8 vCPUs (Intel Xeon).", "a stretch of the search for the lowest path, which is many r²SCAN relaxations and elastic bands, in our DFT code (127 atoms): 545 s on one H100.", "a search for single sites' forms with the learned potential PET-MAD-S 1.6, which only proposes structures, 2 runs (127 to 128 atoms): 64 to 691 s each on 4 vCPUs (AMD EPYC, Intel Xeon).", "r²SCAN relaxations of one site, in our DFT code, 2 runs (127 to 128 atoms): 131 to 639 s each on 8 vCPUs (AMD EPYC, AMD EPYC 9755)."]}